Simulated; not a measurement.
{"formula": "BaSr2MnSe4", "space_group": "Cmcm", "property": "dielectric response", "method": {"name": "r²SCAN+rVV10 finite displacements for the vibrations and the Born charges, by forces and Berry phases, and HSE06 perturbation theory for the electronic permittivity, at 0 K, in its magnetic order and averaged over that order's domains", "program": "dft", "known_error": "In our tests of this method on magnetic insulators in which HSE06 gave a value, most of them with a U, the electronic permittivity was typically 5% from the measured one (12 crystals, whose mean errors reached 10%), and the static one typically 7% (15, many measured at room temperature, whose mean errors reached 21%)."}, "notes": ["The indices and the reflectance, at normal incidence, hold well below the gap and above the vibrations, and the polarisability is by Clausius and Mossotti's relation. A single permittivity is a mean over directions, and the single index and the reflectance follow from the mean electronic permittivity. The principal indices are listed lowest first, and the birefringence is their spread.", "Tensors have x along a and y in the plane of a and b, and a Born tensor is that of the atom at its site's listed position, with a row for each direction of the field. An element's sites are numbered in the structure's order.", "The listed frequencies are harmonic, at Γ and transverse, with each degenerate set given once, and a negative one is imaginary. Stability away from Γ wasn't calculated.", "The remaining notes are on the crystal's structure and ground state.", "Without a U, the gap in r²SCAN+rVV10 of a compound with moments on an open d shell can be several times too narrow.", "r²SCAN+rVV10 can choose the wrong magnetic order, or give one to a crystal that really has none."], "caution": "Some of these results are doubtful; see the notes after them.", "structure": {"cell": {"a": 4.357, "b": 14.578, "c": 15.095}, "sites": [["Ba", "4c", 0, 0.1129, 0.25], ["Sr", "8f", 0, 0.3686, 0.0522], ["Mn", "4c", 0, 0.8424, 0.25], ["Se", "4a", 0, 0, 0], ["Se", "4c", 0, 0.4371, 0.25], ["Se", "8f", 0, 0.2688, 0.6249]], "relaxed_in": "r²SCAN+rVV10", "starting_structure": "a calculated one from the Alexandria database"}, "values": {"static_permittivity": null, "electronic_permittivity": 4.98, "ionic_permittivity": null, "refractive_index": 2.23, "principal_refractive_indices": [2.221, 2.225, 2.247], "birefringence": 0.026, "reflectance_below_the_gap": 0.145, "electronic_polarisability_Å3_per_formula_unit": 32.6, "static_permittivity_tensor": null, "electronic_permittivity_tensor": [[5.05, 0, 0], [0, 4.93, 0], [0, 0, 4.95]], "born_charges_e": [{"site": "Ba", "mean": 2.68, "tensor": [[2.71, 0, 0], [0, 3.04, 0], [0, 0, 2.28]]}, {"site": "Sr", "mean": 2.32, "tensor": [[2.36, 0, 0], [0, 2.17, -0.08], [0, -0.16, 2.43]]}, {"site": "Mn", "mean": 1.73, "tensor": [[1.97, 0, 0], [0, 1.55, 0], [0, 0, 1.66]]}, {"site": "Se1", "mean": -2.42, "tensor": [[-2.62, 0, 0], [0, -2.52, 0.37], [0, 0.33, -2.13]]}, {"site": "Se2", "mean": -2.22, "tensor": [[-2.9, 0, 0], [0, -2.08, 0], [0, 0, -1.69]]}, {"site": "Se3", "mean": -2.2, "tensor": [[-1.94, 0, 0], [0, -2.17, 0.21], [0, 0.2, -2.5]]}], "infrared_active_frequencies_cm-1": [-37, 39, 53, 72, 79, 82, 89, 99, 110, 116, 120, 129, 147, 148, 161, 167, 172, 182, 191, 229, 242], "permittivity_that_each_adds": null, "other_optical_frequencies_cm-1": [44, 49, 49, 52, 85, 87, 90, 97, 99, 102, 104, 111, 120, 124, 126, 126, 152, 154, 161, 167, 175, 191, 239, 243], "highest_polar_longitudinal_frequency_cm-1": 253}, "ground_state": {"method": "r²SCAN+rVV10", "program": "dft", "energy_above_hull_meV_per_atom": 39, "magnetic_order": "antiferromagnetic"}, "notes_on_the_results": {"notes": ["Those differ slightly, which adds to the error of any difference between the runs, and can by itself fail a check.", "Perturbation theory here doesn't take r²SCAN with spin, so the electronic permittivity is HSE06's, on the same structure. The field's k-mesh was a little too coarse. So HSE06's response is corrected by half of the change that PBEsol+U shows from that mesh to a converged one, since HSE06's electronic permittivity changed by about that share in our tests. Uncorrected, the mean electronic permittivity is 4.88.", "The static permittivity is too unsure to count as a result. A vibration at Γ is imaginary, at 37i cm⁻¹, so in r²SCAN+rVV10 the crystal would distort, unless zero-point motion or heat holds it. The ions' response holds only at a minimum. Moving the atoms along the vibration at 37i cm⁻¹ would lower the space group to Cmc2_1. From the electrons and the real vibrations alone, the static permittivity would be 10.3 along a, 11.3 along b and 9.75 along c, with a mean of 10.5. That leaves out a polar vibration that came out imaginary or at zero, so a real crystal's value may be far higher for a field along that vibration's dipole.", "The lowest optical vibration's kinetic energy is 65% Se and 30% Ba, and the highest one's 54% Mn and 45% Se.", "By site, the lowest vibration's kinetic energy is 56% Se1 and 30% Ba.", "The structure's symmetry forbids piezoelectricity.", "A comparison in PBEsol, with a U of 3.9 eV on Mn, without dispersion forces, on the crystal relaxed again, gave no result. One of its runs stopped before its end. That relaxation, and any run in PBEsol with phonons or Berry phases, count in this record's times, but not in its values."]}, "run_times": {"this_property": ["r²SCAN+rVV10 finite-difference Γ-point phonons with their ground state (32 atoms, 20 k-points, spin-polarised): 8.2 min on 16 vCPUs (AMD EPYC).", "r²SCAN+rVV10 single point with Berry-phase polarisation, 28 runs (32 atoms, 32 k-points, spin-polarised): 23 s to 2.3 min each on 16 vCPUs, summing to 41 min.", "HSE06 single point (32 atoms, 6 k-points, spin-polarised): 3.1 min on 16 vCPUs (Intel Xeon).", "HSE06 DFPT permittivity and Born charges with their ground state (32 atoms, 6 k-points, spin-polarised): 88 min on 32 vCPUs (Intel Xeon).", "PBEsol+U single point (32 atoms, 12 k-points, spin-polarised): 40 s on 4 vCPUs (AMD EPYC).", "PBEsol+U single point, 2 runs (32 atoms, 48 k-points, spin-polarised): 26 to 40 s each on 16 vCPUs.", "PBEsol+U single point with band energies, 6 runs (32 atoms, 48 k-points, spin-polarised): from 35 s (bands at 30 k-points) to 83 s (bands at 49 k-points) on 16 vCPUs, summing to 5.6 min.", "PBEsol+U DFPT permittivity and Born charges with their ground state (32 atoms, 6 k-points, spin-polarised): 10 min on 16 vCPUs (Intel Xeon).", "PBEsol+U DFPT permittivity and Born charges with their ground state (32 atoms, 20 k-points, further k-points of its own for the field's response, spin-polarised): 6.3 min on 16 vCPUs (Intel Xeon).", "PBEsol+U relaxation (32 atoms, 12 k-points, spin-polarised, 5 steps): 24 s on 16 vCPUs (AMD EPYC).", "PBEsol+U DFPT Γ-point phonons, permittivity and Born charges with their ground state, unfinished (32 atoms, 20 k-points, spin-polarised): 1.7 h on 16 vCPUs (AMD EPYC).", "Together these used 95 vCPU-hours."]}}